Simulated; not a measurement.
{"formula": "K3GdBr6", "space_group": "C2", "property": "refractive index and optical absorption", "method": {"name": "r²SCAN+rVV10 by independent particles, moved to HSE06's gap, without excitons, local fields, phonons or spin–orbit coupling", "program": "dft", "known_error": "We have no test on magnets, and in our tests on 54 other crystals with direct gaps over 1.2 eV, it missed the refractive index measured below the gap by 3% on average."}, "notes": ["In a magnet one shift for all transitions is crude, and those within an ion's own shell, which colour many such crystals, are missing. r²SCAN+rVV10 misplaces the f levels of Gd, so the transitions from or to them are unreliable.", "The onsets rest on HSE06's gap, which is too narrow in such halides, and leave out excitons, which lower a real edge and so take back part of that error. In our tests on five, that gap lay from 1.5 eV under the measured edge of absorption to 0.3 above it.", "Coordinates of k are in the reciprocal axes of the conventional cell.", "The remaining notes are on the crystal's structure and ground state.", "The gap of a halide in r²SCAN+rVV10 is typically 25 to 35% too narrow, by our tests.", "r²SCAN+rVV10 can choose the wrong magnetic order, or give one to a crystal that really has none."], "caution": "The crystal's structure or ground state is in some doubt; see the notes after the results.", "values": {"refractive_index_at_long_wavelengths": 1.6, "electronic_permittivity": 2.57, "refractive_index_at_589_nm": 1.62, "birefringence_at_long_wavelengths": 0.009, "birefringence_at_589_nm": 0.01, "abbe_number": 43, "onset_of_direct_absorption_at_1_per_μm_eV": 5.66, "onset_above_band_gap_eV": 0.11, "onset_of_direct_absorption_at_10_per_μm_eV": 6.88, "direct_absorption_at_589_nm_per_μm": 0, "efficiency_of_an_ideal_solar_cell_0.5_μm_thick_by_direct_absorption_percent": 0.0}, "structure": {"cell": {"a": 8.008, "b": 13.444, "c": 7.681, "beta": 110.86}, "sites": [["K", "2a", 0, 0, 0], ["K", "2a", 0, 0.324, 0], ["K", "2b", 0, 0.8437, 0.5], ["Gd", "2a", 0, 0.6581, 0], ["Br", "4c", 0.2075, 0.6615, 0.7689], ["Br", "4c", 0.2223, 0.8084, 0.2252], ["Br", "4c", 0.2287, 0.5103, 0.2281]], "relaxed_in": "r²SCAN+rVV10", "starting_structure": "a calculated one, made by putting other elements into a structure from the Materials Project or the Crystallography Open Database and relaxing it with the learned potential PET-OMat"}, "ground_state": {"method": "r²SCAN+rVV10", "program": "dft", "energy_above_hull_meV_per_atom": 60, "magnetic_order": "ferromagnetic", "kind_of_order_is_decided_in_this_method": false}, "notes_on_the_results": {"notes": ["Every transition is moved up by 1.86 eV, which makes the least direct gap 5.61 eV, as in HSE06. The band gap in HSE06 is 5.55 eV, and without phonons nothing is absorbed between the two.", "The transition across r²SCAN+rVV10's least direct gap, at the zone-boundary point k = (0.5, 0.5, −0.5), is forbidden or nearly so: its Kane energy 2|p|²/m is under 0.01 eV. The first transition at that point whose mean Kane energy is 1 eV or more lies 1.45 eV higher.", "The polarisations' onsets lie close together: their spread, from where one reaches 1 per μm to where all do, is 0.04 eV.", "Up to 13 eV, the mean ε₂, smoothed by 0.1 eV, has peaks of 0.36 at 5.8 eV, 2.6 at 7.2 eV, 3.0 at 8.0 eV and 3.9 at 10.0 eV.", "The remaining notes are on the crystal's structure and ground state.", "The magnetic order is undecided, since the lowest states are too close to rank with confidence. The spins lie 7.7 Å or more apart and hardly couple, so they would be paramagnetic at all but the lowest temperatures."]}, "run_times": {"this_property": ["HSE06 single point with band energies (10 atoms, 20 k-points, bands at 5 k-points, spin-polarised): 35 s on 16 vCPUs (Intel Xeon 6975P-C).", "r²SCAN+rVV10 single point with independent-particle optics (10 atoms, 180 k-points, 124 bands, k·p interpolation between the k-points, spin-polarised): 2.9 min on 16 vCPUs (Intel Xeon).", "r²SCAN+rVV10 single point with independent-particle optics (10 atoms, 180 k-points, 1 k-point for the optics, 42 empty bands, spin-polarised): 1.8 min on 16 vCPUs (Intel Xeon).", "Together these used 84 vCPU-minutes."]}}